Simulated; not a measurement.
{"formula": "GdPd", "space_group": "Cmcm", "property": "electric field gradients and quadrupole couplings", "method": {"name": "r²SCAN", "program": "our DFT code", "known_error": "In our tests on 74 crystals, none a known magnet or with a U, 83 quadrupole couplings lay typically 10% from the measured ones, but small ones can be far off, and in four salts with nearly degenerate d orbitals Fe's Mössbauer splittings were mostly 1.6 to 3 times too large."}, "notes": ["The gradients are for atoms at rest. Vzz is the tensor's principal value of largest size. A coupling is the size of eQVzz/h, for the isotope's tabulated quadrupole moment Q (Stone, IAEA, INDC(NDS)-0833, 2021).", "Spin–orbit coupling is left out, which can move the gradients at and beside Gd. In our tests it moved some heavy elements' by next to nothing, and Bi's in Bi₂Se₃ by over half.", "The gradient at Pd is what is left of large parts that cancel. In our repeats of gradients over 0.3 × 10²¹ V/m² that passed our other checks, our DFT code's and VASP's sizes differed by over a quarter at 3 of 36 sites of Pd and 12 of 55 of Pt.", "The gradient at Gd is less sure than the known error says: in our tests on three metals, Gd's was 0.4 to 1.6 times the measured one.", "The gradients are those of the magnetic state, whose order, uneven filling of the orbitals or slight distortion can give a site a gradient or an asymmetry that the structure's symmetry forbids. Where it makes a site's atoms differ, the largest is given. An NQR line leaves out the hyperfine field of that order, which would split it.", "The remaining notes are on the crystal's structure and ground state.", "r²SCAN can choose the wrong magnetic order in a metal."], "caution": "Some of these results are doubtful; see the notes after them.", "values": {"sites": {"Gd": {"Vzz_1e21_V_per_m2": -2.4, "asymmetry": 0.45, "Vzz_axis": "along c", "isotope": "155Gd", "quadrupole_coupling_size_MHz": 73.7, "highest_NQR_line_MHz": 38.1}, "Pd": {"Vzz_1e21_V_per_m2": -4.77, "asymmetry": 0.77, "isotope": "105Pd", "quadrupole_coupling_size_MHz": 76.2, "highest_NQR_line_MHz": 20.9}}}, "structure": {"cell": {"a": 3.781, "b": 10.667, "c": 4.533}, "sites": [["Gd", "4c", 0, 0.1375, 0.25], ["Pd", "4c", 0, 0.4145, 0.25]], "relaxed_in": "r²SCAN", "starting_structure": "a measured one from the Crystallography Open Database"}, "ground_state": {"method": "r²SCAN", "program": "our DFT code", "energy_above_hull_meV_per_atom": 0, "magnetic_order": "ferromagnetic", "kind_of_order_is_decided_in_this_method": false}, "notes_on_the_results": {"notes": ["At Pd, a coarser mesh of k-points may change the gradient by up to a quarter, or by 0.04 × 10²¹ V/m² where it is small.", "The remaining notes are on the crystal's structure and ground state.", "The magnetic order is undecided, since the lowest states are too close to rank with confidence."]}, "run_times": {"this_property": ["Our DFT code, r²SCAN single point with electric field gradients, 2 runs (4 atoms, spin-polarised): 1.8 min (4,374 k-points) and 3.7 min (11,232 k-points) on 16 vCPUs (AMD EPYC)."]}}